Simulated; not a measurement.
{"formula": "Pd2CrSe6", "space_group": "C2/m", "property": "relaxed structure and formation energy", "method": {"name": "r²SCAN+rVV10", "program": "dft", "known_error": "On layered crystals in our tests, it missed measured formation enthalpies by 0.08 eV per atom and volumes by 1.9% on average. Its competing phases and elements may have used any of our builds. Put on one zero, their energies agreed within 0.13 meV per atom in nine of ten, but about one magnetic run in fifty ended in another state."}, "notes": ["A learned potential took the relaxation's first steps, and DFT finished it. No distortion of lower symmetry was looked for, except any that an order of spins or orbitals brings, so the crystal may be unstable against one.", "The hull is built from a list of measured and predicted phases of these elements, in the same method. Most of those were relaxed by a learned potential and then loosely by DFT, which in a few left the potential's cell as it was.", "In our tests the cohesive energies of 22 transition metals missed by 0.4 eV per atom on average, and a compound carries its elements' errors in proportion.", "The states at the Fermi level are averaged over about 0.1 eV.", "A label such as Se1 counts that element's sites, in the structure's order.", "Our list of phases has no other structure of this formula, so none was compared.", "Without a U, r²SCAN+rVV10 can turn an insulating sulfide or selenide with moments into a metal, as r²SCAN did GaV₄S₈ in our tests, though most such metals had no gap in HSE06 either.", "r²SCAN+rVV10 can give a metal moments that are too large, or that the real one lacks, and can choose the wrong order."], "caution": "Some of these results are doubtful; see the notes after them.", "values": {"formation_energy_eV_per_atom": -0.403, "energy_above_hull_meV_per_atom": 44, "cohesive_energy_eV_per_atom": 3.61, "band_gap_eV": 0.0, "states_at_fermi_level_per_eV_per_atom": 0.27, "unenhanced_sommerfeld_coefficient_mJ_per_K2_per_mol_of_atoms": 0.63, "density_g_per_cm3": 6.34, "volume_Å3_per_atom": 21.49, "magnetic_order": "ferromagnetic", "kind_of_order_is_decided_in_this_method": false, "net_moment_μB_per_formula_unit": 2.77, "dimensions_of_bonding": 2, "is_polar": false, "nearest_neighbours_Å": {"Pd–Se": 2.49, "Cr–Se": 2.51}, "neighbours": {"Pd": "6 Se at 2.49 to 2.52 Å [PdSe₆ octahedron, angles 83 to 97°]", "Cr": "6 Se at 2.51 Å [CrSe₆ octahedron, angles 83 to 97°]", "Se1": "3 Pd (1 at 2.50 and 2 at 2.51 Å)", "Se2": "1 Cr at 2.51 Å and 2 Pd at 2.52 Å", "Se3": "1 Pd at 2.49 Å and 2 Cr at 2.51 Å"}, "shortest_distances_of_other_pairs_Å": {"Pd–Cr": 3.62, "Pd–Pd": 3.69, "Cr–Cr": 3.76}, "lowest_mixture_of_other_formulas": [{"formula": "PdSe2", "space_group": "P-3m1", "share_of_atoms": 0.667, "formation_energy_eV_per_atom": -0.323, "structure_is_by_analogy": true}, {"formula": "Cr2Se3", "space_group": "R-3", "share_of_atoms": 0.278, "formation_energy_eV_per_atom": -0.834, "structure_is_from": "the Materials Project"}, {"formula": "Se", "share_of_atoms": 0.056}], "energy_above_that_mixture_meV_per_atom": 44}, "structure": {"cell": {"a": 10.995, "b": 3.759, "c": 11.061, "beta": 122.23}, "sites": [["Pd", "4i", 0.3348, 0, 0.6694], ["Cr", "2a", 0, 0, 0], ["Se", "4i", 0.0996, 0, 0.4354], ["Se", "4i", 0.2395, 0, 0.2318], ["Se", "4i", 0.4278, 0, 0.0998]], "relaxed_in": "r²SCAN+rVV10", "before_relaxation": {"source": "a calculated one from the Alexandria database", "space_group": "C2/m", "cell": {"a": 11.083, "b": 3.833, "c": 10.891, "beta": 118.43}, "sites": [["Pd", "4i", 0.3368, 0, 0.67], ["Cr", "2a", 0, 0, 0], ["Se", "4i", 0.1084, 0, 0.4486], ["Se", "4i", 0.2286, 0, 0.2185], ["Se", "4i", 0.4359, 0, 0.1089]]}}, "notes_on_the_results": {"notes": ["In a separate calculation of its elastic constants at 0 K, a strain lowered the structure's energy, so it came out mechanically unstable. These values are for it undistorted.", "Through its 6 Se, Pd shares edges with 4 Pd and 2 Cr. Through its 6 Se, Cr shares edges with 4 Pd and 2 Cr.", "The strongest bonds, judged by their lengths, form layers, and the shortest contact between those is Se–Se at 3.11 Å.", "The formation energy is relative to fcc Pd (ferromagnetic in r²SCAN+rVV10, unlike the real metal; the moments lower that metal by about 10 meV per Pd atom), antiferromagnetic bcc Cr and trigonal Se.", "The PdSe₂ in the mixture lies 9 meV per atom below a measured form, which is in space group Pbca (COD 1539273).", "The magnetic order is undecided, since the lowest states are too close to rank with confidence.", "Its electrons could fill whole bands, but these overlap the next by at least 1.91 eV."]}, "run_times": {"relaxation_and_ground_state": ["The learned potential PET-OMat, first guess at the structure, which DFT may not use (9 atoms): 9 s on 4 vCPUs (AMD EPYC).", "r²SCAN+rVV10 single point (9 atoms, 48 k-points, spin-polarised): 20 s on 4 vCPUs (AMD EPYC).", "r²SCAN+rVV10 single point, 10 runs (light settings): from 7 s (9 atoms, 288 k-points) to 52 s (36 atoms, 75 k-points, spin-polarised) on 16 vCPUs (AMD EPYC), summing to 3.5 min.", "r²SCAN+rVV10 relaxation, 4 runs (spin-polarised): from 36 s (9 atoms, 784 k-points, 2 steps) to 1.7 min (18 atoms, 392 k-points, 6 steps) on 16 vCPUs (AMD EPYC), summing to 3.8 min.", "r²SCAN+rVV10 single point with band energies (9 atoms, 784 k-points, bands at 315 k-points, spin-polarised): 51 s on 16 vCPUs (AMD EPYC).", "Together these used 2.2 vCPU-hours."]}}